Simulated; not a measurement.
{"formula": "C8H2Cu2O6", "space_group": "R-3", "property": "surface energy and band edges", "of": {"face": "(1 1 -2 0)", "terminations": ["half a plane of Cu, with Cu at 0.60 Å and O at 0.98 Å beneath it as cut", "half a plane of Cu, with O at 0.16 Å beneath it as cut"]}, "method": {"name": "r²SCAN+rVV10 on a slab, with HSE06 for the band edges that are marked so", "program": "dft"}, "notes": ["The cut leaves half of one plane on each side, and a face that ends in a whole plane can have very different values.", "The cut breaks 5.9 Cu–O (1.92 to 2.44 Å) bonds per nm², for the two new faces together.", "The slab's two sides differ, so its energy and stress are their means, and any pair of numbers is in the order of the terminations.", "The slab is bare and stoichiometric. A learned potential (PET-OMat) chose its cut and starting positions, from which r²SCAN+rVV10 relaxed it, with its middle held.", "The remaining notes are on the crystal's structure and ground state.", "r²SCAN binds monovalent Cu in oxides too weakly against divalent Cu and the metal, by about 0.1 eV for each Cu atom in our test against measurement. So it makes Cu₂O unstable against CuO and Cu, though the real one is stable.", "Without a U, the gap in r²SCAN+rVV10 of a compound with moments on an open d shell can be several times too narrow.", "r²SCAN+rVV10 can choose the wrong magnetic order, or give one to a crystal that really has none."], "caution": "Some of these results are doubtful; see the notes after them.", "values": {"mean_surface_energy_J_per_m2": null, "ionisation_energy_eV": null, "electron_affinity_eV": null}, "structure": {"cell": {"a": 25.828, "c": 6.216}, "sites": [["Cu", "18f", 0.0155, 0.2952, 0.1542], ["H", "18f", 0.0374, 0.5308, 0.1309], ["C", "18f", 0.0058, 0.4602, 0.3621], ["C", "18f", 0.0088, 0.4192, 0.2029], ["C", "18f", 0.0151, 0.5577, 0.4249], ["C", "18f", 0.0212, 0.5174, 0.2932], ["O", "18f", 0.0226, 0.6372, 0.7735], ["O", "18f", 0.0269, 0.6102, 0.3403], ["O", "18f", 0.0406, 0.4414, 0.0371]], "relaxed_in": "r²SCAN+rVV10", "starting_structure": "a measured one from the Crystallography Open Database", "slab": {"atoms": 216, "thickness_A": 25.8, "surface_cell": {"a": 12.43, "b": 15.48, "gamma": 74.5}}}, "ground_state": {"method": "r²SCAN+rVV10", "program": "dft", "energy_above_hull_meV_per_atom": 236, "magnetic_order": "antiferromagnetic"}, "notes_on_the_results": {"notes": ["The slab, or the cell that it's set against, may not have kept the crystal's state of spins and orbitals, since the slab has under a quarter of that cell's gap. So its figures are unreliable, and none is given as a value."], "on_the_method": {"known_error": "None applies, since it gives no value."}}, "run_times": {"this_property": ["The learned potential PET-OMat, first guess at the structure, which DFT may not use (108 atoms): 26 s on 4 vCPUs (AMD EPYC).", "The learned potential PET-OMat, screening and relaxations of candidate slabs, 4 runs: from 9 s (at most 96 atoms) to 6.0 min (at most 200 atoms, 2 faces) on 16 vCPUs (Intel Xeon), summing to 11 min.", "r²SCAN+rVV10 single point, 15 runs (spin-polarised): from 57 s (108 atoms, 2×2×2 k-mesh) to 17 min (216 atoms, 6 k-points, cell with vacuum) on 16 vCPUs, summing to 84 min.", "r²SCAN+rVV10 single point (216 atoms, 20 k-points, spin-polarised, cell with vacuum): 33 min on 32 vCPUs (Intel Xeon).", "r²SCAN+rVV10 relaxation in a fixed cell, 3 runs (108 atoms, 4 k-points, spin-polarised, cell with vacuum): from 7.1 min (8 steps) to 10 min (10 steps) on 16 vCPUs (Intel Xeon), summing to 26 min.", "r²SCAN+rVV10 relaxation in a fixed cell, 3 runs (216 atoms, 4 k-points, spin-polarised, cell with vacuum): from 7.2 min (7 steps) to 13 min (8 steps) on 32 vCPUs (Intel Xeon), summing to 32 min.", "r²SCAN+rVV10 single point with band energies, 4 runs (spin-polarised): from 49 s (108 atoms, 4 k-points, bands at 1 k-point) to 43 min (216 atoms, 6 k-points, bands at 14 k-points, cell with vacuum) on 16 vCPUs, summing to 85 min.", "HSE06 single point (108 atoms, 2 k-points, spin-polarised): 75 s on 32 vCPUs (AMD EPYC).", "HSE06 single point, 3 runs (108 atoms, 4 k-points, spin-polarised, cell with vacuum): 21 to 58 min each on 16 vCPUs (Intel Xeon), summing to 2.0 h.", "Together these used 122 vCPU-hours.", "These runs were for 3 cuts of its faces together."]}}